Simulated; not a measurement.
{"formula": "RbZnAuSe2", "space_group": "Cmme", "property": "Bader charges", "method": {"name": "r²SCAN+rVV10, with Bader's analysis of the density", "program": "our DFT code", "known_error": "In our tests on over 100 crystals, our DFT code's and VASP's mean charges of an element differed by 0.01 e in the median, and by about 0.3 e at most, in perchlorates, where our DFT code's match a calculation with all the electrons."}, "notes": ["A Bader charge is not an oxidation state: in a salt it's usually smaller, and in an alloy it also counts how the atoms share the space.", "Our own script averages the atoms' charges, and gives any maximum of the density on a bond between two like atoms of a non-metal or metalloid to those atoms.", "The values leave out spin–orbit coupling.", "The remaining notes are on the crystal's structure and ground state.", "The gap in r²SCAN+rVV10 is typically 20 to 30% too narrow, by our tests."], "values": {"mean_charges_e": {"Rb": 0.83, "Zn": 0.79, "Au": -0.08, "Se": -0.77}, "mean_basin_volumes_Å3": {"Rb": 29.0, "Zn": 13.9, "Au": 26.9, "Se": 32.3}}, "structure": {"cell": {"a": 6.135, "b": 13.395, "c": 6.544}, "sites": [["Rb", "4g", 0, 0.25, 0.2673], ["Zn", "4a", 0.25, 0, 0], ["Au", "4d", 0, 0, 0.5], ["Se", "8m", 0, 0.1084, 0.7991]], "relaxed_in": "r²SCAN+rVV10", "starting_structure": "a calculated one, made by putting other elements into a structure from the Materials Project or the Crystallography Open Database and relaxing it with the learned potential PET-OMat"}, "ground_state": {"method": "r²SCAN+rVV10", "program": "our DFT code", "energy_above_hull_meV_per_atom": 9, "magnetic_order": "none"}, "run_times": {"this_property": ["Our DFT code, r²SCAN+rVV10 single point with Bader charges (10 atoms, 144 k-points): 36 s on 4 vCPUs (Intel Xeon)."]}}